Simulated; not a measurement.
{"material": "amorphous Ho₀.₆Al₀.₄O₁.₅ on 3C-SiC", "family": "amorphous insulators on silicon, germanium and other cubic channels", "design": {"channel": "3C-SiC", "host": "Ho", "guest": "Al", "share": 0.4, "nitrogen": 0}, "what": "one cell of amorphous Ho₀.₆Al₀.₄O₁.₅", "formula": "Al17Ho25O63", "method": "Quenched from the melt with the learned potential PET-MAD, which also gave the vibrations, and relaxed with its cell in r²SCAN (our DFT code). The gap with vibrations is from one snapshot, so its difference from the gap at rest is noisy. A gap is at Γ. It passes over one filled level for every 20 anions, and up to as many empty ones that are spread over fewer than ten atoms. The optical permittivity is from r²SCAN in VASP.", "check_against_measurements": {"summary": "This method failed its check, against internal photoemission from one group on 12 channels and photoemission from seven groups on silicon. Between channels, a change in the insulator's conduction edge over the channel's valence edge was 0.68 eV off (root mean square), where 0.5 was allowed and predicting no change gives 0.70. A change of insulator was 0.69 eV off for electrons, against 0.64, and 0.87 for holes, against 0.92. Without silica, both were about twice as far off as predicting no change. Against internal photoemission, the conduction edges of insulators other than silica lay 0.5 eV too low on silicon, on average, and 0.5 eV too high on germanium. Barriers for holes were 0.7 eV too high on average, and Al₂O₃'s and HfO₂'s on silicon 0.9 to 2.3 eV too high. Nine of the alloy channels weren't compared, SiGe among them. The channel's gap, which the barrier for electrons subtracts, is unchecked, as are the density, the permittivity and the bonds.", "properties": {}}, "known_limit": "Where our DFT code holds a lanthanide's 4f shell in the core, it uses pslibrary's PAW files with an added f projector. That projector was set by agreement with VASP, so a repeat in VASP isn't wholly independent.", "caveats": ["The learned potential treated Ho as Y. DFT has Ho with its 4f shell in the core, so the edges leave out any 4f levels.", "By our own rule, a cell is partly crystallised if its cations' strongest Bragg peak is over half a perfect crystal's. Glassy ones have 0.15 to 0.4 of it, and some lie between.", "The hybrid's gaps of these glasses can miss those of real films by about 2 eV either way. Silica's is 9.9 eV against a measured 8.9 (Afanas'ev and Stesmans, 2000)."], "quench_ps": 13.8, "partly_crystallised": false, "density_g_cm3": 6.697, "optical_permittivity_zz": 3.431, "gap_ev": {"r2scan": 4.17, "hse06": 5.175, "dielectric_dependent_pbe0": 6.296, "dielectric_dependent_pbe0_with_vibrations": 5.922}, "cations": {"Al": {"anions_around": 4.412, "median_bond_angstrom": 1.783}, "Ho": {"anions_around": 6.6, "median_bond_angstrom": 2.305}}, "largest_force_left_ev_angstrom": 0.027, "structure_from_learned_potential": {"lattice_angstrom": [[11.263, 0.0, 0.0], [0.0, 11.263, 0.0], [0.0, 0.0, 11.263]], "sites_fractional": [["O", 0.1644, 0.5334, 0.8153], ["Al", 0.6505, 0.9383, 0.1335], ["Ho", 0.0093, 0.6332, 0.9182], ["Ho", 0.4104, 0.9937, 0.4984], ["Al", 0.1812, 0.0687, 0.6225], ["Al", 0.2702, 0.2264, 0.2725], ["O", 0.9942, 0.6594, 0.3128], ["O", 0.1726, 0.3869, 0.6358], ["O", 0.8909, 0.9475, 0.8308], ["O", 0.8411, 0.2822, 0.2617], ["O", 0.1031, 0.2794, 0.8473], ["O", 0.8052, 0.657, 0.8345], ["Ho", 0.8593, 0.7968, 0.6876], ["Ho", 0.7028, 0.0236, 0.8131], ["O", 0.5988, 0.0492, 0.4185], ["Ho", 0.7174, 0.3614, 0.4078], ["Al", 0.6172, 0.3288, 0.9647], ["Ho", 0.1005, 0.325, 0.0497], ["Al", 0.9369, 0.0104, 0.5391], ["Al", 0.217, 0.3806, 0.7952], ["O", 0.3684, 0.1897, 0.1216], ["O", 0.1905, 0.671, 0.5364], ["O", 0.9631, 0.4616, 0.9969], ["O", 0.1473, 0.6409, 0.056], ["O", 0.7688, 0.8817, 0.2388], ["Al", 0.517, 0.7574, 0.7254], ["Ho", 0.4629, 0.4947, 0.2444], ["O", 0.2414, 0.7984, 0.8783], ["O", 0.9999, 0.4574, 0.4529], ["Ho", 0.3227, 0.3334, 0.5429], ["O", 0.075, 0.8774, 0.2179], ["O", 0.2941, 0.3778, 0.2021], ["Ho", 0.1903, 0.8071, 0.6861], ["O", 0.0906, 0.0004, 0.9855], ["O", 0.5764, 0.0876, 0.658], ["Ho", 0.1369, 0.8179, 0.4057], ["O", 0.3661, 0.3379, 0.7465], ["Ho", 0.0082, 0.2566, 0.3672], ["Ho", 0.4052, 0.673, 0.4917], ["O", 0.6773, 0.4224, 0.8543], ["O", 0.6462, 0.8391, 0.7643], ["O", 0.0272, 0.7127, 0.7406], ["O", 0.886, 0.4133, 0.6953], ["Ho", 0.7058, 0.5409, 0.6962], ["Ho", 0.438, 0.1665, 0.7774], ["O", 0.5073, 0.0023, 0.1431], ["O", 0.858, 0.6345, 0.5602], ["O", 0.9261, 0.0572, 0.3914], ["O", 0.3993, 0.6186, 0.1108], ["Ho", 0.9085, 0.9092, 0.0243], ["Ho", 0.3887, 0.7886, 0.2016], ["O", 0.3517, 0.4933, 0.4213], ["O", 0.5844, 0.1857, 0.9053], ["O", 0.2145, 0.6905, 0.2717], ["Ho", 0.0508, 0.5337, 0.6384], ["Al", 0.8401, 0.0139, 0.2725], ["O", 0.8204, 0.1909, 0.7656], ["Al", 0.8329, 0.1934, 0.1223], ["Ho", 0.0073, 0.1115, 0.8233], ["O", 0.1934, 0.2953, 0.396], ["O", 0.5232, 0.6566, 0.333], ["O", 0.3187, 0.1407, 0.6124], ["Ho", 0.8521, 0.4647, 0.1583], ["O", 0.1694, 0.9996, 0.7651], ["O", 0.7864, 0.2041, 0.5157], ["O", 0.033, 0.1179, 0.6075], ["O", 0.6744, 0.3816, 0.5939], ["O", 0.7929, 0.9813, 0.6006], ["O", 0.9415, 0.7324, 0.0743], ["O", 0.3664, 0.8418, 0.3869], ["Al", 0.1184, 0.0116, 0.1457], ["Ho", 0.1668, 0.5048, 0.3306], ["Al", 0.6851, 0.0797, 0.543], ["Ho", 0.6951, 0.7004, 0.2616], ["O", 0.7153, 0.9264, 0.992], ["O", 0.5822, 0.7934, 0.1316], ["O", 0.5595, 0.3389, 0.3192], ["O", 0.3993, 0.8246, 0.6435], ["O", 0.1424, 0.1594, 0.2039], ["O", 0.7131, 0.5902, 0.1087], ["O", 0.7834, 0.5329, 0.3409], ["O", 0.9346, 0.056, 0.1559], ["O", 0.2716, 0.3889, 0.96], ["Al", 0.225, 0.9486, 0.913], ["Al", 0.7947, 0.2913, 0.6467], ["Al", 0.9088, 0.583, 0.4212], ["Ho", 0.6528, 0.7093, 0.9592], ["O", 0.7202, 0.0921, 0.1869], ["O", 0.3564, 0.0416, 0.9111], ["O", 0.272, 0.9496, 0.1084], ["O", 0.371, 0.1409, 0.3589], ["O", 0.7478, 0.3148, 0.0547], ["O", 0.9969, 0.8671, 0.5513], ["Al", 0.0746, 0.7188, 0.1747], ["Al", 0.3847, 0.0472, 0.0634], ["O", 0.4873, 0.6805, 0.8608], ["O", 0.5555, 0.6436, 0.621], ["Al", 0.3668, 0.3362, 0.0661], ["Ho", 0.8603, 0.3523, 0.8818], ["Ho", 0.3074, 0.6168, 0.9436], ["Ho", 0.5407, 0.1554, 0.266], ["O", 0.9379, 0.2094, 0.9992], ["O", 0.2139, 0.9509, 0.5291], ["O", 0.5098, 0.3851, 0.0619], ["O", 0.0397, 0.3992, 0.2198]]}, "structure_after_r2scan": {"lattice_angstrom": [[11.001, -0.088, 0.206], [-0.088, 11.209, 0.179], [0.206, 0.179, 11.248]], "sites_fractional": [["O", 0.1592, 0.5368, 0.8161], ["Al", 0.6549, 0.9404, 0.1334], ["Ho", 0.9968, 0.6335, 0.9247], ["Ho", 0.4111, 0.9905, 0.4918], ["Al", 0.1872, 0.0728, 0.619], ["Al", 0.2653, 0.2227, 0.2733], ["O", 0.0018, 0.6607, 0.3273], ["O", 0.1724, 0.3961, 0.6347], ["O", 0.8923, 0.9409, 0.83], ["O", 0.8356, 0.2776, 0.2644], ["O", 0.0981, 0.2829, 0.8476], ["O", 0.7936, 0.6562, 0.8447], ["Ho", 0.8527, 0.7986, 0.6952], ["Ho", 0.7038, 0.0257, 0.8145], ["O", 0.6002, 0.0679, 0.4258], ["Ho", 0.707, 0.3589, 0.4136], ["Al", 0.6154, 0.3274, 0.9669], ["Ho", 0.0966, 0.3193, 0.0534], ["Al", 0.9457, 0.0077, 0.5394], ["Al", 0.2158, 0.3859, 0.7933], ["O", 0.3815, 0.1894, 0.1165], ["O", 0.1942, 0.6743, 0.5392], ["O", 0.96, 0.4583, 0.0014], ["O", 0.1392, 0.6543, 0.0522], ["O", 0.7615, 0.8804, 0.2488], ["Al", 0.5217, 0.7594, 0.7149], ["Ho", 0.4756, 0.4996, 0.2312], ["O", 0.2481, 0.801, 0.8707], ["O", 0.9979, 0.4533, 0.4598], ["Ho", 0.3223, 0.3381, 0.5399], ["O", 0.0719, 0.8732, 0.2207], ["O", 0.2967, 0.3763, 0.2027], ["Ho", 0.1891, 0.8121, 0.6843], ["O", 0.0857, 0.9945, 0.9824], ["O", 0.5898, 0.105, 0.6654], ["Ho", 0.1443, 0.8157, 0.4044], ["O", 0.3665, 0.3445, 0.7391], ["Ho", 0.9956, 0.2607, 0.3828], ["Ho", 0.4087, 0.6744, 0.4849], ["O", 0.6795, 0.4366, 0.8676], ["O", 0.6451, 0.8475, 0.7584], ["O", 0.0235, 0.7141, 0.7471], ["O", 0.8853, 0.4202, 0.7005], ["Ho", 0.7055, 0.5429, 0.6953], ["Ho", 0.4409, 0.174, 0.7719], ["O", 0.5021, 0.9856, 0.1514], ["O", 0.8577, 0.6329, 0.5684], ["O", 0.931, 0.0569, 0.3917], ["O", 0.4189, 0.6284, 0.0879], ["Ho", 0.9019, 0.9014, 0.0234], ["Ho", 0.3939, 0.7888, 0.1953], ["O", 0.3547, 0.4968, 0.4161], ["O", 0.5758, 0.1921, 0.9061], ["O", 0.2222, 0.6865, 0.2642], ["Ho", 0.0517, 0.5428, 0.6417], ["Al", 0.8396, 0.0098, 0.2803], ["O", 0.8264, 0.1925, 0.7686], ["Al", 0.8286, 0.1813, 0.1208], ["Ho", 0.0096, 0.11, 0.8241], ["O", 0.1897, 0.289, 0.3992], ["O", 0.5218, 0.6702, 0.3157], ["O", 0.3292, 0.1441, 0.6048], ["Ho", 0.8461, 0.4507, 0.1639], ["O", 0.1747, 0.0043, 0.7641], ["O", 0.8037, 0.2157, 0.5159], ["O", 0.0367, 0.1199, 0.6056], ["O", 0.6727, 0.3795, 0.602], ["O", 0.7967, 0.9851, 0.6015], ["O", 0.9181, 0.7169, 0.0956], ["O", 0.3611, 0.8417, 0.3805], ["Al", 0.1103, 0.0105, 0.1425], ["Ho", 0.168, 0.5012, 0.3311], ["Al", 0.6931, 0.0881, 0.5454], ["Ho", 0.7068, 0.6958, 0.2512], ["O", 0.7327, 0.9888, 0.0029], ["O", 0.6169, 0.788, 0.0996], ["O", 0.5508, 0.3385, 0.3216], ["O", 0.4031, 0.8264, 0.6323], ["O", 0.1435, 0.1588, 0.1933], ["O", 0.6767, 0.5495, 0.1367], ["O", 0.7839, 0.5297, 0.347], ["O", 0.9337, 0.0464, 0.1552], ["O", 0.2683, 0.3898, 0.9598], ["Al", 0.2295, 0.9479, 0.9141], ["Al", 0.8008, 0.2957, 0.6498], ["Al", 0.9067, 0.5791, 0.4297], ["Ho", 0.6212, 0.6423, 0.9704], ["O", 0.7166, 0.0895, 0.2047], ["O", 0.3636, 0.0431, 0.9076], ["O", 0.2693, 0.9469, 0.0983], ["O", 0.3641, 0.1275, 0.35], ["O", 0.7431, 0.304, 0.0566], ["O", 0.0006, 0.8633, 0.5545], ["Al", 0.0686, 0.7171, 0.1804], ["Al", 0.3906, 0.0467, 0.0601], ["O", 0.4812, 0.6616, 0.8385], ["O", 0.5669, 0.6527, 0.6052], ["Al", 0.3657, 0.3375, 0.064], ["Ho", 0.8647, 0.3495, 0.8841], ["Ho", 0.3005, 0.6208, 0.9359], ["Ho", 0.5382, 0.1585, 0.262], ["O", 0.9399, 0.2066, 0.0012], ["O", 0.2144, 0.9539, 0.5278], ["O", 0.5079, 0.3977, 0.0552], ["O", 0.0382, 0.4, 0.2238]]}, "run_times": ["r²SCAN and HSE06 on the channel's crystal in our DFT code (8 atoms): 9 s on 16 vCPUs (AMD EPYC).", "melt, quench and vibrations of the glass with PET-MAD, 6 runs (105 atoms): 2,509 to 5,559 s each on 4 vCPUs (AMD EPYC).", "r²SCAN relaxation of the glass in our DFT code, 6 runs (105 atoms): 148 to 268 s each on 16 vCPUs (AMD EPYC, Intel Xeon).", "levels of the glass in our DFT code, once with HSE06 and twice with dielectric-dependent PBE0, 6 runs (105 atoms): 164 to 646 s each on 16 vCPUs (AMD EPYC, Intel Xeon).", "melt and quench of the insulator on the channel with PET-MAD, 10 runs (235 atoms): 558 to 3,200 s each on 16 vCPUs (AMD EPYC, Intel Xeon).", "r²SCAN relaxation of the stack in our DFT code, 10 runs (235 atoms): 97 to 312 s each on 16 vCPUs (AMD EPYC, Intel Xeon)."]}